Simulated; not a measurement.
{"formula": "RbSnAs", "space_group": "P3m1", "property": "relaxed structure and formation energy", "method": {"name": "r²SCAN+rVV10", "program": "dft"}, "notes": ["A learned potential took the relaxation's first steps, and DFT finished it. No distortion of lower symmetry was looked for, except any that an order of spins or orbitals brings, so the crystal may be unstable against one.", "The values with spin–orbit coupling rest on a further run, with no atom moved. All the others leave it out.", "The hull is built from a list of measured and predicted phases of these elements, in the same method. Most of those were relaxed by a learned potential and then loosely by DFT, which in a few left the potential's cell as it was.", "The formation energy is relative to bcc Rb, grey Sn and grey As."], "caution": "Some of these results are doubtful; see the notes after them.", "values": {"formation_energy_eV_per_atom": -0.478, "energy_above_hull_meV_per_atom": 12, "cohesive_energy_eV_per_atom": 2.93, "band_gap_eV": 0.55, "gap_is_direct": false, "least_direct_gap_eV": 0.58, "density_g_per_cm3": 4.66, "volume_Å3_per_atom": 33.12, "magnetic_order": "none", "formation_energy_with_spin_orbit_eV_per_atom": -0.477, "band_gap_with_spin_orbit_eV": 0.51, "least_direct_gap_with_spin_orbit_eV": 0.56, "dimensions_of_bonding": 3, "is_polar": true, "nearest_neighbours_Å": {"Sn–As": 2.73, "Rb–As": 3.39}, "neighbours": {"Rb": "3 As at 3.39 Å [RbAs₃, with angles of 75°]", "Sn": "3 As at 2.73 Å [SnAs₃ trigonal pyramid]", "As": "3 Sn at 2.73 Å and 3 Rb at 3.39 Å [AsSn₃Rb₃ octahedron, angles 75 to 99°]"}, "shortest_distances_of_other_pairs_Å": {"Rb–Sn": 3.8}, "lowest_mixture_of_other_formulas": [{"formula": "Rb6Sn3As5", "space_group": "Pmmn", "share_of_atoms": 0.665, "formation_energy_eV_per_atom": -0.561, "structure_is_by_analogy": true}, {"formula": "RbSn3As3", "space_group": "Pnma", "share_of_atoms": 0.224, "formation_energy_eV_per_atom": -0.33, "structure_is_from": "the Materials Project"}, {"formula": "Rb4Sn23", "space_group": "Pm-3n", "share_of_atoms": 0.112, "formation_energy_eV_per_atom": -0.159, "structure_is_by_analogy": true}], "energy_above_that_mixture_meV_per_atom": -14}, "structure": {"cell": {"a": 4.153, "c": 6.653}, "sites": [["Rb", "1a", 0, 0, 0], ["Sn", "1b", "1/3", "2/3", 0.4428], ["As", "1c", "2/3", "1/3", 0.6392]], "relaxed_in": "r²SCAN+rVV10", "before_relaxation": {"source": "a calculated one from the Alexandria database", "space_group": "P3m1", "cell": {"a": 4.228, "c": 6.744}, "sites": [["Rb", "1a", 0, 0, 0], ["Sn", "1b", "1/3", "2/3", 0.445], ["As", "1c", "2/3", "1/3", 0.6405]]}}, "notes_on_the_results": {"notes": ["With a gap as narrow as this crystal's, r²SCAN+rVV10 can put the wrong valley lowest, as it does in Ge.", "Through its 3 As, Sn shares corners with 6 Sn (Sn–As–Sn 99°). That count leaves out Rb.", "The strongest bonds, judged by their lengths, form a three-dimensional network only if contacts that aren't among the listed neighbours are counted too, of which the shortest is Rb–Sn at 3.80 Å.", "The crystal lies 12 meV per atom above another structure of this formula, one built by analogy with a form of KSnAs, in space group P6_3mc. That structure has a formation energy of −0.490 eV per atom and 33.0 Å³ per atom, and is listed with 6 atoms in its primitive cell. On its own mesh of k-points, that structure's gap is 0.6 eV in r²SCAN+rVV10 (a full calculation, which looks between those k-points, may find it up to 1 eV narrower, or closed).", "No moments survive from a start with parallel spins.", "The band gap is indirect, from a point near k = (0.05, 0, 0.5) to A. At their nearest, the two edges' k-points lie 0.09 Å⁻¹ apart. The least direct gap lies at A. Here k is in the reciprocal axes of the conventional cell.", "At its size, the gap in r²SCAN+rVV10 is typically 20 to 40% too narrow, by our tests, and can be under half the real one."], "on_the_method": {"known_error": "On compounds with a large volume per atom in our tests, it missed measured formation enthalpies by 0.06 eV per atom and volumes by 1.7% on average. Its competing phases and elements may have used any of our builds. Put on one zero, their energies agreed within 0.13 meV per atom in nine of ten, but about one magnetic run in fifty ended in another state."}}, "run_times": {"relaxation_and_ground_state": ["The learned potential PET-MAD, first guess at the structure, which DFT may not use (3 atoms): 12 s on 4 vCPUs (Intel Xeon).", "r²SCAN+rVV10 single point, 3 runs (3 atoms): from 7 s (144 k-points) to 9 s (450 k-points) on 4 vCPUs (Intel Xeon), summing to 25 s.", "r²SCAN+rVV10 relaxation (3 atoms, 240 k-points, 6 steps): 14 s on 4 vCPUs (Intel Xeon).", "r²SCAN+rVV10 single point with band energies, 2 runs (3 atoms, 288 k-points): 9 s (bands at 19 k-points) and 17 s (bands at 173 k-points) on 4 vCPUs (Intel Xeon).", "r²SCAN+rVV10+SOC single point with band energies (3 atoms, 144 k-points, bands at 11 k-points): 18 s on 4 vCPUs (Intel Xeon).", "Together these used 6.3 vCPU-minutes."]}}